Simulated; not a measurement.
{"formula": "Dy2FeGa8", "space_group": "P4/mmm", "property": "orbital make-up of the electronic states", "method": {"name": "r²SCAN, with Löwdin's projections of the states", "program": "our DFT code", "known_error": "In our tests on 61 crystals, our DFT code and VASP agreed within 0.05 eV on a centre and 1 point on a share nine times in ten, but another choice of orbitals often changes a share by 10 to 60% of itself, and typically moves a centre by 0.1 eV, or by 0.3 for an early metal's d and 0.7 for a metal's p."}, "notes": ["Our DFT code projects the states on free atoms' orbitals, made orthogonal by Löwdin's method, and our own script averages over energy, so counts and shares are approximate.", "A shell's centre is the mean energy of the middle 80% of its filled states, over all its element's atoms, and its marks are the means around their 10% and 90% points. Its count includes its share of the bonds, so a formally empty shell has one too.", "Energies are from the Fermi level, and states are counted down to −12 eV, or −17 for Dy 5d, Ga 4s and Ga 4p. A shell may have gaps between its marks, so its centre is a mean and needn't be a level. Weight in a distant band can pull a mark far out, and the centre too.", "Densities of states are of both spins, and are converged to about 5%, except beside narrow peaks and in dips. Those at the Fermi level are averaged over about 0.1 eV, so beside a steep edge they take in its tail.", "The rest of the states lies in shells that aren't named, such as most elements' outer s, or in no orbital, as between the atoms. Most metals' empty p shells aren't projected on, so their neighbours' counts and shares take in part of that weight.", "The d shell of Dy is wide enough to take in part of the neighbours' states, so its weight in the filled states and at the Fermi level can be too high.", "The remaining notes are on the crystal's structure and ground state.", "Dy is calculated as trivalent, with its 4f electrons held in the core, so their moment and levels are left out. Its PAW file is pslibrary's, regenerated with an added f projector that was set by agreement with VASP.", "r²SCAN puts the magnetic metals Cr, Fe and Co too low in energy beside many of their compounds, so one that has been made can seem unstable, most of all where that element is among its competing phases.", "r²SCAN can give a metal moments that are too large, or that the real one lacks, and can choose the wrong order."], "structure": {"cell": {"a": 4.21, "c": 11.09}, "sites": [["Dy", "2g", 0, 0, 0.3077], ["Fe", "1a", 0, 0, 0], ["Ga", "2e", 0, 0.5, 0.5], ["Ga", "2h", 0.5, 0.5, 0.3061], ["Ga", "4i", 0, 0.5, 0.1174]], "relaxed_in": "r²SCAN", "starting_structure": "a calculated one from the Materials Project"}, "values": {"filled_shells": {"Dy 5d": {"electrons_per_atom": 2.6, "centre_eV": -2.88, "lower_mark_eV": -7.0, "upper_mark_eV": -0.6}, "Fe 3d": {"electrons_per_atom": 6.9, "centre_eV": -2.32, "lower_mark_eV": -4.0, "upper_mark_eV": -0.7}, "Ga 4s": {"electrons_per_atom": 1.1, "centre_eV": -6.39, "lower_mark_eV": -9.5, "upper_mark_eV": -2.6}, "Ga 4p": {"electrons_per_atom": 2.0, "centre_eV": -3.5, "lower_mark_eV": -8.2, "upper_mark_eV": -0.9}}, "states_at_the_fermi_level_per_eV_per_atom": 0.32, "mean_states_per_eV_per_atom_in_ranges_from_the_fermi_level": {"−1.5 to 0 eV": 0.45, "−0.3 to 0 eV": 0.3, "0 to 0.3 eV": 0.35, "0 to 1.5 eV": 0.4}, "shares_at_the_fermi_level_percent": {"Ga 4p": 39, "Fe 3d": 25, "Dy 5d": 19, "Ga 4s": 13, "the rest": 3}, "states_at_the_fermi_level_per_eV_per_atom_of_its_element": {"Dy 5d": 0.34, "Fe 3d": 0.88, "Ga 4s": 0.06, "Ga 4p": 0.17}}, "ground_state": {"method": "r²SCAN", "program": "our DFT code", "energy_above_hull_meV_per_atom": 16, "magnetic_order_without_4f_moments": "antiferromagnetic"}, "notes_on_the_results": {"notes": ["Within 1.5 eV of the Fermi level the density of states, per eV and atom and averaged over about 0.1 eV, is highest (0.77) at −1.45 eV. Within 1.5 eV of the Fermi level it is lowest (0.30) at −0.15 eV."]}, "run_times": {"this_property": ["Our DFT code, r²SCAN single point with density of states (22 atoms, 6×6×6 k-mesh, 12×12×12 k-mesh for the density of states, spin-polarised): 2.3 min on 16 vCPUs (AMD EPYC)."]}}